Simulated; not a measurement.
{"title": "Ligand exchange on a hydrogen-ended face, on Si(100)-(2×1), with one H on each dimer atom: SiMe₃(NMe₂) binds at Si–H and loses NMe₂ as HNMe₂", "sort": "ligand exchange on a hydrogen-ended face", "process": "Steps of this sort occur in an inhibitor's adsorption for area-selective deposition. These molecules and this surface are one of many combinations that were calculated for comparison, and need not be a working process.", "equation": "Si–H* + SiMe₃(NMe₂) → Si–SiMe₃* + HNMe₂", "notation": "A star marks what is bound to the surface. Me is methyl and NMe₂ is dimethylamido.", "surface": "Si(100)-(2×1), with one H on each dimer atom", "molecules": ["SiMe₃(NMe₂), (dimethylamino)trimethylsilane (DMATMS)", "HNMe₂, dimethylamine"], "series": [{"series": "on several surfaces: SiMe₃(NMe₂) binds at X–H and loses NMe₂ as HNMe₂", "what_changes": "the surface", "here": "Si(100)-(2×1), with one H on each dimer atom"}, {"series": "on Si(100)-(2×1), with one H on each dimer atom: SiMe₃L binds at Si–H and loses L as HL", "what_changes": "the ligand L", "here": "NMe₂"}, {"series": "on Si(100)-(2×1), with one H on each dimer atom: a precursor of Si binds at Si–H and loses NMe₂ as HNMe₂", "what_changes": "the rest of the precursor", "here": "SiMe₃(NMe₂)"}], "method": {"slab": "The slab was cut from the bulk crystal, with 7 atomic layers and an H-capped back. The lowest 2 layers and their H are held. The cell has r²SCAN+rVV10's own lattice constants. This is the flat monohydride, whereas a wafer that was last cleaned in HF is rougher and richer in H. For this record DFT relaxed all but the 32 held atoms of the slab's 80 (Si₅₆H₂₄), in a periodic cell of 10.87 by 10.87 Å at 90° (1.18 nm²) that is 27.5 Å high.", "dft": "Plane-wave PAW DFT in our DFT code, with a cutoff of 510 eV (around which the plane waves fade out), a 2×2 mesh of k-points shifted from Γ by 0.5 and 0.5 of a step, Gaussian smearing of 0.01 eV and a dipole correction. Each gas is one molecule in a box, at the same cutoff. Structures were converged on r²SCAN+rVV10's own forces, to 0.03 eV/Å unless a doubt says otherwise, by our optimiser, in which a learned potential only chooses the next point. Each energy is then a single point with a search for lower electronic states, magnetic ones included. The values in HSE06-D3(BJ), rev-vdW-DF2, RPBE and ωB97M-V are such single points on r²SCAN+rVV10's structures, and not those methods' own minima or saddles. RPBE has no dispersion term, so can put a state that dispersion binds, as it does a large adsorbed molecule, far too high.", "search": "Paths were searched with the potential PET-MAD (PET-MAD-S 1.6, learned from r²SCAN without spin), with D3(BJ) added. From 1 choice of reacting atoms it relaxed 202 poses with the bonds half made, tried to climb from 17 of them to saddles, and drove the bonds from 20 other starts, and found 21 paths, repeats included. A second learned potential made 130 further searches for saddles and relaxed 200 poses of the adsorbed gas. The path that is given began as the second potential's proposal. 6 of the lowest paths were then tried in DFT. The record gives one that runs downhill from the gas if there is one, and otherwise the lowest, preferring those without side reactions. Each saddle has a negative curvature in DFT, and was followed down on both sides. A lower path, or another reaction altogether, may exist. Any barrier between the gas and the path's start wasn't searched for in DFT.", "clusters": "A value “on a cluster” is the slab's in ωB97M-V, plus the named method's less ωB97M-V's on C5H25NSi5, which is cut from each structure around the reacting atoms, with H on its 8 cut bonds. A gas is its own cluster. Those runs are our DFT code's, all-electron and scalar-relativistic, with the functionals in x2c-TZVPPall with added diffuse functions, and with no counterpoise correction. CCSD(T) is on restricted Hartree–Fock orbitals, with a frozen core and frozen natural orbitals, in x2c-TZVPPall, and MP2 adds the step to x2c-QZVPPall with diffuse functions, without extrapolating. Whatever the cluster leaves out, such as most of a molecule's binding by dispersion, stays the hybrid's. As a test of the cut, the change from r²SCAN+rVV10 to ωB97M-V in the barrier differs by 0.04 eV between cluster and slab, or 3% of that value.", "zero_point_terms": "They are harmonic, from the vibrations of 12 atoms at and around the reacting bonds, with all the others held. Each is for r²SCAN+rVV10's own states, and needn't suit a method whose value is between others. None is given for a value whose free molecule isn't wholly among those atoms. ", "warnings": "The optimiser's points go through the program's interface for dynamics, which can warn of a trajectory's energy whenever the search jumps to an unrelated structure. A real change of electronic state at a given structure shows against its single point, and is then listed as a doubt."}, "known_errors": ["This sort of step hasn't been checked against measurements. Where 17 of our saddles' energies from the gas were set against experiments, mostly for small molecules on silicon and metals, r²SCAN+rVV10 was off by 0.38 eV on average (70% of their mean size), and too low in 16. On the same structures the error was 0.30 eV (55%) in rev-vdW-DF2, 0.28 eV (51%) in RPBE.", "In 97 random steps of this kind, searched with one potential, a second search with twice the tries found a path more than 0.1 eV lower, or one with no barrier, in 16, where barriers averaged 0.9 eV. Three slower ones hadn't ended, and neither search can find a mechanism that wasn't among its routes.", "On our structures, mostly of non-metals, VASP's single points repeated 133 of r²SCAN+rVV10's barriers to 0.008 eV on average (1% of their mean size), and 159 reaction energies to 0.012 eV (1%). A finer k-mesh moved such values by under 0.01 eV on average (under 1%), and by 0.17 eV at most.", "Energies are electronic ones, extrapolated to no smearing, with no zero-point, thermal or entropy terms and no spin–orbit coupling. They hold for this slab and coverage, and the slab's size wasn't varied for this case."], "reacting_bonds": {"site_and_mechanism": "at a SiH bonded to three Si, with that group's own hydrogen", "bonds_to_form": ["H79–N95", "Si81–Si55"], "bonds_to_break": ["Si55–H79"], "bonds_free_to_break_or_stay": ["Si81–N95"]}, "outcome": "One saddle was found on the path.", "values": [{"quantity": "barrier", "definition": "The energy of the saddle less that of the path's start.", "eV": {"r²SCAN+rVV10": 1.21, "CCSD(T) on a cluster": 1.27, "HSE06-D3(BJ)": 1.09, "rev-vdW-DF2": 1.15, "RPBE": 1.53, "ωB97M-V": 1.29}, "agreement": "The slab's 4 methods with dispersion span 0.20 eV, or 17% of r²SCAN+rVV10's value.", "zero_point_term_to_add_eV": {"r²SCAN+rVV10": 0.1}}, {"quantity": "saddle's energy from the gas", "definition": "The energy of the saddle less that of the reactants apart. It's negative where the saddle lies below the gas's level.", "eV": {"r²SCAN+rVV10": 0.77, "CCSD(T) on a cluster": 0.77, "HSE06-D3(BJ)": 0.53, "rev-vdW-DF2": 0.7, "RPBE": 1.84, "ωB97M-V": 0.78}, "agreement": "The slab's 4 methods with dispersion agree on the sign, and span 0.25 eV, or 32% of r²SCAN+rVV10's value. RPBE, without dispersion, has the same sign as r²SCAN+rVV10."}, {"quantity": "reverse barrier", "definition": "The energy of the saddle less that of the path's end.", "eV": {"r²SCAN+rVV10": 0.96, "CCSD(T) on a cluster": 1.04, "HSE06-D3(BJ)": 1.02, "rev-vdW-DF2": 0.95, "RPBE": 1.37, "ωB97M-V": 1.01}, "agreement": "The slab's 4 methods with dispersion span 0.07 eV, or 7% of r²SCAN+rVV10's value.", "zero_point_term_to_add_eV": {"r²SCAN+rVV10": -0.01}}, {"quantity": "largest rise", "definition": "Each method's own largest rise from one state to a later one, between the reactants and the products, among the states that it calculated. In r²SCAN+rVV10 it's from the path's start to the saddle.", "eV": {"r²SCAN+rVV10": 1.21, "CCSD(T) on a cluster": 1.27, "HSE06-D3(BJ)": 1.09, "rev-vdW-DF2": 1.15, "RPBE": 1.84, "ωB97M-V": 1.29}, "agreement": "The slab's 4 methods with dispersion span 0.20 eV, or 17% of r²SCAN+rVV10's value.", "zero_point_term_to_add_eV": {"r²SCAN+rVV10": 0.1}}, {"quantity": "adsorption energy", "definition": "The energy of the path's start less that of the reactants apart. It's negative where the gas binds, before it reacts. Only places near the reacting sites were searched.", "eV": {"r²SCAN+rVV10": -0.43, "CCSD(T) on a cluster": -0.51, "HSE06-D3(BJ)": -0.56, "rev-vdW-DF2": -0.45, "RPBE": 0.32, "ωB97M-V": -0.52}, "agreement": "The slab's 4 methods with dispersion agree on the sign, and span 0.13 eV, or 30% of r²SCAN+rVV10's value. RPBE, without dispersion, has the opposite sign to r²SCAN+rVV10."}, {"quantity": "reaction energy", "definition": "The energy of the products apart less that of the reactants apart. It's negative where the step releases energy. The surface after was relaxed from this path's end, and may not be in its lowest form.", "eV": {"r²SCAN+rVV10": 0.1, "CCSD(T) on a cluster": 0.06, "HSE06-D3(BJ)": -0.16, "rev-vdW-DF2": 0.04, "RPBE": 0.37, "ωB97M-V": 0.1}, "agreement": "The slab's 4 methods with dispersion disagree on the sign, and span 0.26 eV. RPBE, without dispersion, has the same sign as r²SCAN+rVV10."}, {"quantity": "reaction energy before anything leaves", "definition": "The energy of the path's end less that of the reactants apart.", "eV": {"r²SCAN+rVV10": -0.19, "CCSD(T) on a cluster": -0.27, "HSE06-D3(BJ)": -0.49, "rev-vdW-DF2": -0.25, "RPBE": 0.48, "ωB97M-V": -0.23}, "agreement": "The slab's 4 methods with dispersion agree on the sign, and span 0.30 eV, or 158% of r²SCAN+rVV10's value. RPBE, without dispersion, has the opposite sign to r²SCAN+rVV10."}, {"quantity": "desorption energy of what leaves", "definition": "The energy of the products apart less that of the path's end. It includes the surface's relaxation afterwards, and no barrier to it was searched for.", "eV": {"r²SCAN+rVV10": 0.29, "CCSD(T) on a cluster": 0.33, "HSE06-D3(BJ)": 0.33, "rev-vdW-DF2": 0.29, "RPBE": -0.1, "ωB97M-V": 0.33}, "agreement": "The slab's 4 methods with dispersion agree on the sign, and span 0.04 eV, or 14% of r²SCAN+rVV10's value. RPBE, without dispersion, has the opposite sign to r²SCAN+rVV10."}], "notes": ["A separate search over sites and conformers found no product of this equation alone that lies more than 0.05 eV below this path's.", "No rate is given, since the barrier or the vibrations that were calculated don't support one.", "HSE06-D3(BJ)'s values are less sure, since the program warned of the saddle (dispersion reference change)."], "states": {"about": "All of these are r²SCAN+rVV10's, unless a key names another method. An atom's number is its place in the cell, and a bonded neighbour is any atom within about 1.3 times the sum of the covalent radii, which at a saddle can be a mere contact. Energies count from the surface before the step, with any arriving gas far away. An imaginary wavenumber is from DFT's curvature along a direction that the optimiser's model gave, so its size is a lower limit. Stiff vibrations are the harmonic ones above 1300 cm⁻¹, of the atoms around the reacting bonds alone. Bader's charges are left out where their basins were doubtful, and on a slab with covalent bonds between like atoms, where their signs can mislead. Löwdin's are on another scale, and are too positive by the electrons that their orbitals miss, as their mean shows. A slab's gap and edges are those of the whole thin slab at its k-points, surface states and underside included, so they aren't the material's own. Those points omit Γ, so they can overstate even the slab's gap, and serve only to compare states. Where a molecule has no bound empty level, its LUMO is a state of its box. The dipole is the whole cell's, and is positive where its positive end is on top.", "in_order": [{"state": "the surface before the step", "is": "a minimum", "lengths_Å": {"Si55–H79": 1.49}, "stiff_vibrations_per_cm": [2159], "bonded_neighbours_Å": {"Si55": "H79 1.49, Si42 2.36, Si47 2.36, Si54 2.41", "H79": "Si55 1.49"}, "loewdin_charges_e": {"Si55": 0.15, "H79": -0.04, "mean of all atoms": 0.04}, "gap_eV": {"r²SCAN+rVV10": 1.69, "HSE06-D3(BJ)": 2.12}, "band_edges_from_the_vacuum_eV": {"r²SCAN+rVV10": {"highest_filled": -5.24, "lowest_empty": -3.56}, "HSE06-D3(BJ)": {"highest_filled": -5.49, "lowest_empty": -3.37}}, "dipole_e_Å": 0.04}, {"state": "the arriving gas", "is": "a molecule of SiC₅H₁₅N", "lengths_Å": {"Si81–N95": 1.73}, "bonded_neighbours_Å": {"Si81": "N95 1.73, C86 1.87, C82 1.87, C90 1.88", "N95": "C96 1.45, C94 1.45, Si81 1.73"}, "loewdin_charges_e": {"Si81": 1.33, "N95": -0.48, "mean of all atoms": 0.03}, "homo_lumo_gap_eV": {"r²SCAN+rVV10": 4.76, "HSE06-D3(BJ)": 5.12}}, {"state": "the path's start", "is": "a minimum", "energy_eV": -0.43, "lengths_Å": {"H79–N95": 2.35, "Si81–Si55": 4.48, "Si55–H79": 1.49, "Si81–N95": 1.73}, "stiff_vibrations_per_cm": [2137], "bonded_neighbours_Å": {"Si55": "H79 1.49, Si47 2.35, Si42 2.35, Si54 2.41", "H79": "Si55 1.49", "Si81": "N95 1.73, C82 1.87, C90 1.87, C86 1.87", "N95": "C96 1.44, C94 1.44, Si81 1.73"}, "loewdin_charges_e": {"Si55": 0.13, "H79": -0.05, "Si81": 1.32, "N95": -0.47, "mean of all atoms": 0.04}, "gap_eV": {"r²SCAN+rVV10": 1.6, "HSE06-D3(BJ)": 2.12}, "dipole_e_Å": 0.16}, {"state": "the saddle", "is": "a saddle", "energy_eV": 0.77, "lengths_Å": {"H79–N95": 1.02, "Si81–Si55": 2.8, "Si55–H79": 2.42, "Si81–N95": 2.07}, "angles_deg": {"Si55–H79–N95": 122, "Si81–N95–H79": 102, "H79–Si55–Si81": 56, "N95–Si81–Si55": 77}, "imaginary_wavenumber_per_cm": 72, "stiff_vibrations_per_cm": [1439, 3325], "bonded_neighbours_Å": {"Si55": "Si42 2.37, Si47 2.38, Si54 2.44, Si81 2.80", "H79": "N95 1.02", "Si81": "C90 1.87, C82 1.89, C86 1.92, N95 2.07, Si55 2.80", "N95": "H79 1.02, C96 1.48, C94 1.48, Si81 2.07"}, "loewdin_charges_e": {"Si55": -0.21, "H79": 0.31, "Si81": 1.09, "N95": -0.28, "mean of all atoms": 0.04}, "gap_eV": {"r²SCAN+rVV10": 1.67, "HSE06-D3(BJ)": 2.1}, "dipole_e_Å": 0.8}, {"state": "the path's end", "is": "a minimum", "energy_eV": -0.19, "lengths_Å": {"H79–N95": 1.01, "Si81–Si55": 2.37, "Si55–H79": 4.31, "Si81–N95": 4.18}, "stiff_vibrations_per_cm": [1473, 3495], "bonded_neighbours_Å": {"Si55": "Si42 2.36, Si47 2.37, Si81 2.37, Si54 2.41", "H79": "N95 1.01", "Si81": "C86 1.87, C90 1.87, C82 1.88, Si55 2.37", "N95": "H79 1.01, C94 1.45, C96 1.45"}, "loewdin_charges_e": {"Si55": -0.04, "H79": 0.29, "Si81": 0.98, "N95": -0.39, "mean of all atoms": 0.04}, "gap_eV": {"r²SCAN+rVV10": 1.68, "HSE06-D3(BJ)": 2.11}, "dipole_e_Å": 0.25}, {"state": "the surface after the step", "is": "a minimum", "lengths_Å": {"Si81–Si55": 2.37}, "bonded_neighbours_Å": {"Si55": "Si42 2.36, Si47 2.37, Si81 2.37, Si54 2.42", "Si81": "C90 1.87, C86 1.87, C82 1.88, Si55 2.37"}, "loewdin_charges_e": {"Si55": -0.04, "Si81": 0.98, "mean of all atoms": 0.04}, "gap_eV": {"r²SCAN+rVV10": 1.68, "HSE06-D3(BJ)": 2.11}, "band_edges_from_the_vacuum_eV": {"r²SCAN+rVV10": {"highest_filled": -4.93, "lowest_empty": -3.25}, "HSE06-D3(BJ)": {"highest_filled": -5.19, "lowest_empty": -3.07}}, "dipole_e_Å": 0.24}, {"state": "the leaving gas", "is": "a molecule of C₂H₇N", "lengths_Å": {"H79–N95": 1.01}, "stiff_vibrations_per_cm": [1477, 3516], "bonded_neighbours_Å": {"H79": "N95 1.01", "N95": "H79 1.01, C94 1.45, C96 1.45"}, "loewdin_charges_e": {"H79": 0.31, "N95": -0.41, "mean of all atoms": 0.04}, "homo_lumo_gap_eV": {"r²SCAN+rVV10": 5.15, "HSE06-D3(BJ)": 5.61}}]}, "structures": {"about": "Positions in Å of the reacting groups and the atoms that hold them, with the vacuum along +z. The slab is periodic in its plane, so two bonded atoms may be printed a cell apart. The minima and saddles are r²SCAN+rVV10's.", "the path's start": "Si42 6.87 9.44 13.72; Si47 9.59 12.15 13.72; Si54 10.37 8.66 14.93; Si55 8.66 10.36 14.94; H79 8.28 10.74 16.33; Si81 7.12 11.91 18.85; C82 5.56 11.29 18.02; H83 4.80 12.08 18.04; H84 5.73 11.02 16.98; H85 5.13 10.43 18.53; C86 6.73 12.31 20.63; H87 5.96 13.08 20.70; H88 7.61 12.68 21.16; H89 6.36 11.43 21.17; C90 7.74 13.47 18.02; H91 8.01 13.30 16.98; H92 8.61 13.90 18.53; H93 6.95 14.23 18.04; C94 9.76 10.97 18.72; N95 8.34 10.69 18.68; C96 8.06 9.27 18.70; H97 9.94 12.04 18.68; H98 10.27 10.51 17.86; H99 10.23 10.57 19.63; H100 6.98 9.08 18.66; H101 8.45 8.79 19.61; H102 8.52 8.76 17.84", "the saddle": "Si42 6.91 9.46 13.76; Si47 9.56 12.10 13.75; Si54 10.32 8.72 14.91; Si55 8.58 10.43 15.12; H79 9.98 10.37 17.10; Si81 7.81 11.48 17.60; C82 6.07 11.00 17.06; H83 5.33 11.53 17.67; H84 5.88 11.22 16.01; H85 5.90 9.93 17.20; C86 7.42 11.53 19.48; H87 6.64 12.29 19.60; H88 8.23 11.81 20.15; H89 6.99 10.59 19.84; C90 8.22 13.27 17.20; H91 8.29 13.47 16.13; H92 9.15 13.61 17.67; H93 7.41 13.88 17.61; C94 10.62 11.29 18.81; N95 9.60 10.54 18.04; C96 9.34 9.21 18.63; H97 10.83 12.23 18.29; H98 11.53 10.70 18.87; H99 10.25 11.49 19.81; H100 8.63 8.68 18.00; H101 8.93 9.34 19.63; H102 10.27 8.63 18.68", "the path's end": "Si42 6.89 9.44 13.73; Si47 9.57 12.13 13.77; Si54 10.35 8.67 14.95; Si55 8.63 10.36 15.03; H79 12.16 9.95 17.48; Si81 7.85 10.78 17.23; C82 5.98 10.98 17.17; H83 5.63 11.52 18.05; H84 5.64 11.53 16.29; H85 5.49 10.00 17.15; C86 8.28 9.30 18.30; H87 7.81 9.41 19.28; H88 9.36 9.25 18.43; H89 7.93 8.37 17.86; C90 8.64 12.33 17.92; H91 8.45 13.20 17.29; H92 9.71 12.20 18.02; H93 8.22 12.54 18.91; C94 12.41 11.28 18.98; N95 11.80 10.09 18.42; C96 12.07 8.91 19.22; H97 12.24 12.14 18.32; H98 13.49 11.19 19.15; H99 11.94 11.51 19.95; H100 11.66 8.02 18.72; H101 11.58 9.01 20.19; H102 13.15 8.74 19.40"}, "run_times": ["search for the step's paths with the learned potential PET-MAD and D3(BJ) (102 atoms): 1,639 s on 16 vCPUs (Intel Xeon).", "first guesses at the step's saddles with the learned potential PET-MAD and D3(BJ) (102 atoms): 334 s on 16 vCPUs (AMD EPYC).", "searches for saddles and their ends with a learned potential, and not DFT, 3 runs (102 atoms): 12 to 151 s each on one shared H100.", "turning groups about their bonds, with no energies: 3 s on 4 vCPUs (AMD EPYC).", "relaxations with a learned potential, and not DFT, 2 runs (92 to 102 atoms): 21 to 29 s each on one shared H100.", "checks of the proposed structures with the learned potential PET-MAD and D3(BJ), 2 runs (102 atoms): 55 to 85 s each on 8 vCPUs (Intel Xeon).", "r²SCAN+rVV10 relaxation in our DFT code, with the learned potential PET-MAD choosing the steps, 8 runs (80 to 102 atoms): 26 to 71 s each on 16 vCPUs (AMD EPYC, Intel Xeon).", "r²SCAN+rVV10 single point in our DFT code, with a search for lower electronic states, 11 runs (80 to 102 atoms): 51 to 91 s each on 16 vCPUs (AMD EPYC, Intel Xeon).", "r²SCAN+rVV10 relaxation of a molecule in our DFT code, with the learned potential PET-MAD choosing the steps, 3 runs (10 to 22 atoms): 27 to 36 s each on 8 vCPUs (AMD EPYC, Intel Xeon).", "r²SCAN+rVV10 single point of a molecule in our DFT code, with a search for lower electronic states, 3 runs (10 to 22 atoms): 24 to 35 s each on 8 vCPUs (AMD EPYC).", "r²SCAN+rVV10 search for saddles and their ends in our DFT code, with the learned potential PET-MAD choosing the steps (102 atoms): 1,154 s on 16 vCPUs (AMD EPYC).", "search for the lowest product with the learned potential PET-MAD and D3(BJ) (102 atoms): 295 s on 16 vCPUs (Intel Xeon).", "rev-vdW-DF2 single point of a molecule in our DFT code, with a search for lower electronic states, 2 runs (10 to 22 atoms): 20 to 24 s each on 8 vCPUs (AMD EPYC).", "RPBE single point of a molecule in our DFT code, with a search for lower electronic states, 2 runs (10 to 22 atoms): 12 to 21 s each on 8 vCPUs (AMD EPYC).", "HSE06-D3(BJ) single point of a molecule in our DFT code, with a search for lower electronic states (22 atoms): 12 s on one H200.", "ωB97M-V single point of a molecule in our DFT code, with a search for lower electronic states (22 atoms): 13 s on one H200.", "HSE06-D3(BJ) single point of a molecule in our DFT code, with a search for lower electronic states (10 atoms): 24 s on 8 vCPUs (AMD EPYC).", "ωB97M-V single point of a molecule in our DFT code, with a search for lower electronic states (10 atoms): 56 s on 8 vCPUs (AMD EPYC).", "rev-vdW-DF2 single point in our DFT code, with a search for lower electronic states (80 atoms): 31 s on 16 vCPUs (AMD EPYC).", "RPBE single point in our DFT code, with a search for lower electronic states (80 atoms): 25 s on 16 vCPUs (AMD EPYC).", "HSE06-D3(BJ) single point in our DFT code, with a search for lower electronic states (80 atoms): 15 s on one H200.", "ωB97M-V single point in our DFT code, with a search for lower electronic states (80 atoms): 31 s on one H200.", "rev-vdW-DF2 single points on 4 structures in our DFT code, with a search for lower electronic states (102 atoms): 238 s on 16 vCPUs (AMD EPYC).", "RPBE single points on 4 structures in our DFT code, with a search for lower electronic states (102 atoms): 188 s on 16 vCPUs (AMD EPYC).", "HSE06-D3(BJ) single points on 4 structures in our DFT code, with a search for lower electronic states (102 atoms): 52 s on one H200.", "ωB97M-V single points on 4 structures in our DFT code, with a search for lower electronic states (102 atoms): 156 s on one H200.", "r²SCAN+rVV10 force constants by finite differences in our DFT code, 5 runs (80 to 102 atoms): 223 to 790 s each on 16 vCPUs (AMD EPYC).", "r²SCAN+rVV10 force constants by finite differences in our DFT code, 2 runs (10 to 22 atoms): 82 to 260 s each on 8 vCPUs (AMD EPYC).", "single points of a molecule or a capped cluster in HSE06-D3(BJ), ωB97M-V, r²SCAN+rVV10, in a triple-zeta basis, in our DFT code, 7 runs (10 to 36 atoms): 6 to 63 s each on 8 vCPUs (AMD EPYC).", "CCSD(T) of a molecule or a capped cluster in a triple-zeta basis, with MP2 in a quadruple-zeta one, in our DFT code, 2 runs (10 to 14 atoms): 18 to 36 s each on 8 vCPUs (AMD EPYC).", "CCSD(T) of a molecule or a capped cluster in a triple-zeta basis, with MP2 in a quadruple-zeta one, in our DFT code, 2 runs (22 to 26 atoms): 127 to 204 s each on 16 vCPUs (AMD EPYC).", "CCSD(T) of a molecule or a capped cluster in a triple-zeta basis, with MP2 in a quadruple-zeta one, in our DFT code, 3 runs (36 atoms): 331 to 413 s each on 32 vCPUs (AMD EPYC, Intel Xeon)."]}